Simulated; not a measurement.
{"formula": "Cs2AgBiCl6", "space_group": "Fm-3m", "property": "relaxed structure and ground state", "method": {"name": "LDA", "program": "dft", "in_general": "The crystal is relaxed with density functional theory in a plane-wave PAW code, using LDA, the local density approximation, with spin. DFT starts from a learned potential's guess (PET-MAD or PET-OMat) where that lies near the starting structure, and from the starting structure too where the guess goes far. A few collinear magnetic orders are tried wherever a moment survives, and the relaxation keeps the starting symmetry unless such an order lowers it. All this is at 0 K, for perfectly ordered crystals, without zero-point energy, spin–orbit coupling, a Hubbard U or long-range dispersion forces.", "caveats": ["Spin–orbit coupling, which is left out, may narrow or close this gap. In our tests on 266 insulators with bismuth, pooled over methods from PBE and r²SCAN to hybrids and G₀W₀, it took 0.45 eV off the gap in the median, and up to 1.7.", "Its PAW files were made for PBE, and in tests two programs' LDA formation energies typically differed by 0.01 eV per atom, and by 0.02 in oxides."]}, "structure": {"cell": {"a": 10.487}, "sites": [["Cs", "8c", 0.25, 0.25, 0.25], ["Ag", "4a", 0, 0, 0], ["Bi", "4b", 0.5, 0.5, 0.5], ["Cl", "24e", 0.2456, 0, 0]], "relaxed_in": "LDA", "starting_structure": "a measured one from the Crystallography Open Database", "before_relaxation": {"space_group": "Fm-3m", "cell": {"a": 10.793}, "sites": [["Cs", "8c", 0.25, 0.25, 0.25], ["Ag", "4a", 0, 0, 0], ["Bi", "4b", 0.5, 0.5, 0.5], ["Cl", "24e", 0.2522, 0, 0]]}}, "values": {"volume_Å3_per_atom": 28.83, "density_g_per_cm3": 4.58, "formation_energy_eV_per_atom": -1.524, "band_gap_eV": 1.42, "least_direct_gap_eV": 2.6, "magnetic_order": "none"}, "measured": ["Measured at an unlisted temperature: a = 10.793 Å (Gao et al., RSC Advances, 2024; COD 7249637). The relaxed volume is 8.3% smaller. In the measured cell, the relaxed fractional coordinates put every atom within 0.08 Å of its measured place."], "notes_on_the_results": {"notes": ["Relaxed Cs₂AgBiCl₆: space group Fm-3m, 10 atoms in the primitive cell, 28.83 Å³ per atom, 4.58 g/cm³", "Neighbours: Cs has 12 Cl at 3.71 Å [CsCl₁₂ cuboctahedron]. Ag has 6 Cl at 2.58 Å [AgCl₆ octahedron]. Bi has 6 Cl at 2.67 Å [BiCl₆ octahedron]. Cl has 1 Ag at 2.58 Å, 1 Bi at 2.67 Å (Ag–Cl–Bi 180°) and 4 Cs at 3.71 Å.", "Formation energy: −1.524 eV per atom, from bcc Cs (space group Im-3m), fcc Ag (space group Fm-3m), rhombohedral Bi (space group R-3m) and Cl₂ molecules.", "Magnetism: no moments survive from a start with parallel spins.", "Band gap (LDA): 1.42 eV, indirect, from X to L. The least direct gap is 2.60 eV, at a point near k = (0.78, 0.44, 0.22). Spin–orbit coupling, which is left out, may narrow or close this gap. In our tests on 266 insulators with bismuth, pooled over methods from PBE and r²SCAN to hybrids and G₀W₀, it took 0.45 eV off the gap in the median, and up to 1.7. Here k is in the reciprocal axes of the conventional cell."]}, "run_times": {"this_calculation": ["LDA single point, 2 runs (10 atoms): 2 s (5×5×5 k-mesh) and 3 s (3×3×3 k-mesh, spin-polarised) on 4 vCPUs (AMD EPYC).", "LDA relaxation (10 atoms, 3×3×3 k-mesh, 5 steps): 7 s on 4 vCPUs (AMD EPYC).", "LDA single point with band energies, 2 runs (10 atoms, 3×3×3 k-mesh): 3 s (bands at 22 k-points) and 3 s (bands at 14 k-points) on 4 vCPUs (AMD EPYC).", "Together these used 72 vCPU-seconds."]}}